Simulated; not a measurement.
{"formula": "MgPtTaO6", "space_group": "P4_2nm", "property": "magnetocrystalline anisotropy and orbital moments", "method": {"name": "r²SCAN with spin–orbit coupling, by second variation with a local stand-in for r²SCAN's exchange–correlation kernel in the spins' response", "program": "dft", "known_error": "On 20 ferromagnetic metals in our tests, given their measured structures and orders, it had the measured easy direction for 15 and the anisotropy constant within a factor of two for 10, but another order can reverse its sign."}, "notes": ["These values belong to the calculated collinear order, which may well not be the real one, and another order would have others.", "The finest k-mesh has 1,728 points, with 116 empty bands and a smearing of 0.1 eV.", "An element's sites are numbered as they come in the structure.", "The remaining notes are on the crystal's structure and ground state.", "Without a U, r²SCAN can turn an insulating oxide or halide with moments into a metal.", "r²SCAN can give a metal moments that are too large, or that the real one lacks, and can choose the wrong order."], "structure": {"cell": {"a": 4.663, "c": 9.233}, "sites": [["Mg", "2a", 0, 0, 0], ["Pt", "2a", 0, 0, 0.3316], ["Ta", "2a", 0, 0, 0.669], ["O", "4c", 0.1888, 0.1888, 0.4996], ["O", "4c", 0.1979, 0.1979, 0.1715], ["O", "4c", 0.2036, 0.2036, 0.8243]], "relaxed_in": "r²SCAN", "starting_structure": "a calculated one from the Alexandria database"}, "values": {"anisotropy_constant_MJ_per_m3": null}, "ground_state": {"method": "r²SCAN", "program": "dft", "energy_above_hull_meV_per_atom": 78, "magnetic_order": "ferromagnetic"}, "notes_on_the_results": {"notes": ["None of the figures below is given as a value, since it is an oxide or a halide that comes out as a metal, which is often false and then spoils the anisotropy.", "Spin–orbit coupling is added to the collinear state by second variation. In r²SCAN the spin moments within atomic spheres are Pt 0.28, O1 0.09, O2 0.12, O3 0.09 μB. The net spin moment gives μ₀M = 0.11 T.", "The spins come out lying in the plane at right angles to c. Along c they cost 4.74 meV per magnetic atom more, so K = −7.57 MJ/m³, to within about 1.49 from the k-points and their smearing.", "Orbital moments within atomic spheres, in second variation, with the spins along c and then along [110], and positive where parallel to the atom's spin: Pt 0.114 and 0.100; O1 0.017 and 0.007; O2 0.017 and 0.005; O3 0.009 and 0.015 μB.", "The remaining notes are on the crystal's structure and ground state.", "Spin–orbit coupling takes the ground state's density of states at the Fermi level from 0.27 to 0.47 per eV per atom.", "Spin–orbit coupling takes the ground state's largest spin moment from 0.29 to 0.20 μB."]}, "run_times": {"this_property": ["r²SCAN single point with force-theorem magnetic anisotropy, 2 runs (18 atoms, 216 k-points, spin-polarised): 54 s and 2.7 min (1,728-point k-mesh for the non-self-consistent bands) on 16 vCPUs (AMD EPYC).", "pymatgen, Ewald sums of magnetic dipoles: 1 s on 4 vCPUs (AMD EPYC).", "Together these used 57 vCPU-minutes."]}}